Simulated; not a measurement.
{"formula": "CuCrO2", "space_group": "R-3m", "property": "electric field gradients and quadrupole couplings", "method": {"name": "r²SCAN+U (U = 1 eV on Cr)", "program": "dft", "known_error": "In our tests on 74 crystals, none a known magnet or with a U, 83 quadrupole couplings lay typically 10% from the measured ones, but small ones can be far off, and in four salts with nearly degenerate d orbitals Fe's Mössbauer splittings were mostly 1.6 to 3 times too large."}, "notes": ["The gradients are for atoms at rest. Vzz is the tensor's principal value of largest size. A coupling is the size of eQVzz/h, for the isotope's tabulated quadrupole moment Q (Stone, IAEA, INDC(NDS)-0833, 2021).", "The gradients are those of the magnetic state, whose order, uneven filling of the orbitals or slight distortion can give a site a gradient or an asymmetry that the structure's symmetry forbids. Where it makes a site's atoms differ, the largest is given. An NQR line leaves out the hyperfine field of that order, which would split it.", "The remaining notes are on the crystal's structure and ground state.", "In our tests on oxides, the gap in r²SCAN with a U missed measured ones by 0.5 eV on average, and was about as often too wide as too narrow.", "r²SCAN+U can choose the wrong magnetic order, or give one to a crystal that really has none."], "caution": "The crystal's structure or ground state is in some doubt; see the notes after the results.", "structure": {"cell": {"a": 2.972, "c": 17.095}, "sites": [["Cu", "3a", 0, 0, 0], ["Cr", "3b", 0, 0, 0.5], ["O", "6c", 0, 0, 0.1074]], "relaxed_in": "r²SCAN+U (U = 1 eV on Cr)", "starting_structure": "a measured one from the Crystallography Open Database"}, "values": {"sites": {"Cu": {"Vzz_1e21_V_per_m2": -7.98, "asymmetry": 0.0, "Vzz_axis": "along c (towards a neighbouring O)", "isotope": "63Cu", "quadrupole_coupling_size_MHz": 42.4, "highest_NQR_line_MHz": 21.2}, "Cr": {"Vzz_1e21_V_per_m2": 1.48, "asymmetry": 0.32, "isotope": "53Cr", "quadrupole_coupling_size_MHz": 5.36, "highest_NQR_line_MHz": 2.72}, "O": {"Vzz_1e21_V_per_m2": 2.71, "asymmetry": 0.07, "isotope": "17O", "quadrupole_coupling_size_MHz": 1.67, "highest_NQR_line_MHz": 0.502}}}, "ground_state": {"method": "r²SCAN+U", "program": "dft", "energy_above_hull_meV_per_atom": 0, "magnetic_order": "antiferromagnetic"}, "notes_on_the_results": {"notes": ["By Löwdin's projections, Cu's d orbitals hold 9.65 electrons, and dxy + dx²−y² − (dxz + dyz)/2 − dz² is +0.30, with z along the axis of Vzz. These counts move charge from anions to cations, so they compare only between sites with like neighbours, and to about 0.03 electron. A positive imbalance makes Vzz more positive, but uneven p orbitals, which aren't counted, often outweigh it.", "The remaining notes are on the crystal's structure and ground state.", "In its magnetic order, a distortion strains the crystal by up to 0.7%, which is averaged out in the structure that is given."]}, "run_times": {"this_property": ["r²SCAN+U single point with electric field gradients (8 atoms, 800 k-points, spin-polarised): 9 s on 16 vCPUs (AMD EPYC).", "r²SCAN+U single point (8 atoms, 800 k-points, spin-polarised): 15 s on 16 vCPUs (AMD EPYC).", "Together these used 6.4 vCPU-minutes."]}}